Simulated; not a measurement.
{"film": "amorphous InGaZnO₄", "defect": "one added H", "method": "Plane-wave PAW DFT in VASP 6.6.1, with the potentials In_d, Ga_d_GW, Zn, O and H, at 450 eV, in a periodic amorphous cell of about 72 metal atoms, made self-consistent at the one k-point (¼, ¼, ¼). Each run begins with a rough one in PBEsol, which in a charged cell gives a BRMIX warning, as it starts from neutral atoms. Every run is a single point at a structure that r²SCAN relaxed in our DFT code, in a cell that a learned potential had quenched. A defect's structure is a minimum from a search about one site. It needn't be the lowest there, nor its charge the stable one. The cell has one defect for about 100 O, and a uniform background cancels any charge. Its O are matched to the perfect film's by the least movement, which also names any vacant site, and a distance from the defect is from the nearest of that site and its H. The O K edge is the absorption of X-rays by one O's 1s electron, in the dipole approximation, as the mean of three polarisations. The cell is made self-consistent, without spin, with a whole 1s electron or half of one taken from that O and from the cell, in the meta-GGA r²SCAN or LAK. With that density held, the empty levels are found at four special k-points. A line's energy is its level, plus the cost in total energy of the whole hole in the same functional, plus one constant for each method, which puts crystalline ZnO's highest peak at 537.6 eV, the median of seven published spectra, which span 1.1 eV. Lines are Gaussians, 1 eV wide at half height, and there are no vibrations or excitations of a second electron. Everything is for 528 to 548 eV. The edge is where the cross-section first reaches 0.25 Mb, the mean energy is weighted by it, and a peak is a maximum that stands out by 3% of the highest. An initial-state shift is the depth of r²SCAN's 1s level with no hole, less the mean in the perfect cell. For that, the levels of the half of the atoms that lie furthest from the defect are aligned with the perfect cell's. The O is the hydroxyl's, or at a vacancy the one within 4 Å whose level the vacancy changes most, up or down. It's compared with the O at the same site of the perfect film. A film's spectrum would be the mean over all its O. The initial-state shifts aren't corrected for the charged defect's periodic images or background. In, Ga and Zn count as bonded to O within 2.65, 2.35 and 2.5 Å, and to H within 2.45, 2.2 and 2.25, and H to O within 1.3.", "film's_making": "The film is modelled by 8 cubic, periodic and stoichiometric cells of 168 atoms, with no surface and no hydrogen of their own. A learned potential cooled each from a melt, at 10 K/ps from 1,900 to 700 K, at no pressure. r²SCAN relaxed the cells to zero pressure, though a cube keeps a shear stress of about 1 GPa, and aged them: it put a vacancy (neutral, and +2) or a proton at each O, or a hydride beside each metal atom, relaxed, undid that and relaxed again, and kept any form that was over 0.04 eV lower with no O–O or metal–metal bond. A wider search can still find lower ones. A sputtered or ALD film isn't made so, and its structure may differ.", "known_errors": "At three sites in r²SCAN with a whole hole, a 3×3×3 mesh in place of the four k-points changed the cross-section by 1% on average, and moved the edge and peaks by at most 0.1 eV, though a faint peak can come or go. No larger cell was tried, and no second code has repeated a spectrum.", "lab_check": "Six measured peaks of crystalline β-Ga₂O₃, In₂O₃ and Mg(OH)₂ were compared with our nearest ones. On the scale that we had fixed beforehand, from the highest peaks of ZnO and MgO, r²SCAN's with a whole hole were 1.0 eV off on average, or 30% of the peaks' spacing, which misses our bar of 15%. That matched different peaks of MgO, so after seeing the spectra we set the scale here on ZnO alone. On it the miss is 0.5 eV (15%) with a whole hole in either functional, which is no fresh test. Half a hole does as well on the oxides, but gives no separate first peak in the hydroxide. The heights weren't checked, and we found no measured spectrum of a film like these or of a defect.", "series": "O K edges: added H atoms in amorphous InGaZnO₄", "cell": {"name": "cell 1, site 119", "atoms_with_no_defect": "In24 Ga24 Zn24 O96", "side_Å": 12.93, "film's_density_g/cm³": 5.84}, "charge": "+1", "hydrogen_is": "a hydroxyl", "atoms_within_4_Å_of_the_defect_or_described_below,_by_their_numbers_in_this_cell,_xyz_in_Å": "H 168: 0.00 0.00 0.00; O 82: 0.74 -0.63 -0.05; O 99: -1.62 0.37 0.94; In 18: 0.21 -2.32 1.08; Ga 26: -0.75 0.37 2.56; O 132: -1.40 -0.78 -2.18; Zn 67: 2.61 -0.54 0.45; Zn 64: 1.08 2.18 -1.48; O 95: 1.53 0.60 -2.34; O 148: 0.77 1.42 2.53; Ga 38: 0.22 -0.51 -2.97; O 119: -1.72 -2.49 0.26; Ga 37: -2.83 -1.07 0.70; O 157: -0.57 2.98 -1.00; O 80: -0.28 -1.38 2.94; Zn 58: -2.26 2.23 0.79; O 117: 2.27 -2.46 1.11; In 5: -2.91 0.68 -2.08; O 136: 3.46 0.86 1.30; Ga 44: 2.53 0.93 2.92; O 123: -1.41 1.60 -3.38", "O": "atom 82", "is": "a hydroxyl's O", "neighbours_(and_how_many_O_each_metal_has)": "Zn at 1.94 Å (4 O), In at 2.09 Å (5 O); H at 0.972 Å", "from_the_defect_Å": 0.97, "in_the_perfect_film": "Ga at 1.86 Å (4 O), Zn at 1.95 Å (4 O), In at 2.10 Å (5 O)", "moved_from_there_Å": 0.48, "initial-state_shift_in_r²SCAN_eV": 0.32, "of_which_the_change_from_the_perfect_film_eV": 0.51, "absorption_in_the_perfect_film": {"cross-section_in_Mb_at_every_0.5_eV_from_528_eV": {"r²SCAN, whole hole": "0.00 0.00 0.00 0.00 0.00 0.02 0.07 0.20 0.40 0.62 0.71 0.74 0.81 0.87 0.80 0.69 0.61 0.60 0.67 0.72 0.71 0.70 0.68 0.61 0.57 0.61 0.67 0.67 0.61 0.51 0.43 0.40 0.38 0.34 0.31 0.31 0.32 0.32 0.33 0.35 0.35", "r²SCAN, half a hole": "0.00 0.00 0.00 0.00 0.01 0.05 0.13 0.24 0.43 0.61 0.65 0.68 0.82 0.91 0.86 0.77 0.70 0.71 0.73 0.72 0.74 0.84 0.86 0.78 0.75 0.79 0.85 0.84 0.72 0.61 0.56 0.53 0.47 0.42 0.40 0.39 0.38 0.39 0.39 0.39 0.38", "LAK, whole hole": "0.00 0.00 0.00 0.00 0.00 0.02 0.08 0.22 0.43 0.64 0.71 0.73 0.79 0.84 0.76 0.65 0.58 0.59 0.65 0.67 0.67 0.68 0.66 0.59 0.55 0.59 0.65 0.65 0.59 0.50 0.41 0.38 0.37 0.33 0.31 0.31 0.32 0.31 0.33 0.34 0.34"}, "peaks_in_eV_(and_Mb)": {"r²SCAN, whole hole": "534.5 (0.87), 537.6 (0.72), 541.3 (0.68)", "r²SCAN, half a hole": "534.5 (0.91), 538.8 (0.87), 541.2 (0.86)", "LAK, whole hole": "534.5 (0.84), 538.6 (0.68), 541.2 (0.66)"}, "edge_eV": {"r²SCAN, whole hole": 531.65, "r²SCAN, half a hole": 531.54, "LAK, whole hole": 531.57}, "mean_energy_eV": {"r²SCAN, whole hole": 538.67, "r²SCAN, half a hole": 538.94, "LAK, whole hole": 538.63}}, "absorption_with_the_defect": {"cross-section_in_Mb_at_every_0.5_eV_from_528_eV": {"r²SCAN, whole hole": "0.00 0.00 0.00 0.00 0.00 0.00 0.00 0.01 0.03 0.09 0.20 0.38 0.57 0.63 0.72 0.94 1.06 1.00 0.96 0.97 0.93 0.83 0.77 0.75 0.74 0.74 0.71 0.67 0.59 0.50 0.43 0.38 0.38 0.40 0.40 0.39 0.40 0.40 0.40 0.42 0.44", "r²SCAN, half a hole": "0.00 0.00 0.00 0.00 0.00 0.00 0.00 0.02 0.06 0.11 0.21 0.35 0.43 0.47 0.59 0.76 0.78 0.75 0.77 0.88 0.94 0.91 0.90 0.88 0.88 0.93 1.01 0.99 0.86 0.70 0.57 0.52 0.53 0.51 0.46 0.46 0.47 0.47 0.49 0.52 0.51", "LAK, whole hole": "0.00 0.00 0.00 0.00 0.00 0.00 0.00 0.01 0.03 0.08 0.20 0.39 0.58 0.64 0.73 0.98 1.09 0.99 0.92 0.93 0.90 0.79 0.74 0.72 0.72 0.71 0.68 0.64 0.59 0.51 0.43 0.38 0.38 0.40 0.40 0.38 0.38 0.39 0.39 0.41 0.43"}, "peaks_in_eV_(and_Mb)": {"r²SCAN, whole hole": "535.9 (1.06)", "r²SCAN, half a hole": "535.8 (0.79), 538.0 (0.94), 541.2 (1.02)", "LAK, whole hole": "535.9 (1.09)"}, "edge_eV": {"r²SCAN, whole hole": 533.15, "r²SCAN, half a hole": 533.16, "LAK, whole hole": 533.14}, "mean_energy_eV": {"r²SCAN, whole hole": 539.51, "r²SCAN, half a hole": 540.15, "LAK, whole hole": 539.47}}, "change_from_the_perfect_film_eV": {"edge": {"r²SCAN, whole hole": 1.5, "r²SCAN, half a hole": 1.62, "LAK, whole hole": 1.56}, "mean energy": {"r²SCAN, whole hole": 0.83, "r²SCAN, half a hole": 1.22, "LAK, whole hole": 0.83}}, "run_times": ["r²SCAN ground state, with core levels and field gradients, in VASP, 2 runs (168 to 169 atoms): 577 to 748 s each on 16 vCPUs (AMD EPYC).", "r²SCAN single point with a core hole, and its absorption at that density, in VASP, 2 runs (168 to 169 atoms): 2,236 to 2,798 s each on 16 vCPUs (AMD EPYC).", "r²SCAN single point with half a core hole, and its absorption at that density, in VASP, 2 runs (168 to 169 atoms): 2,517 to 3,102 s each on 16 vCPUs (AMD EPYC).", "LAK single point with a core hole, and its absorption at that density, in VASP, 2 runs (168 to 169 atoms): 1,886 to 3,441 s each on 16 vCPUs (AMD EPYC).", "LAK ground state, with core levels and field gradients, in VASP, 2 runs (168 to 169 atoms): 547 to 745 s each on 16 vCPUs (AMD EPYC)."]}